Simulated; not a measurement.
{"formula": "Mn3Cr(PO4)6", "space_group": "R3", "property": "a calculation that gave no result", "of": {"calculation": "a fit to the energies of spin orders", "settings": {"transition": "Curie"}}, "method": {"name": "a fit to the energies of spin orders, for the crystal as relaxed in r²SCAN+U (U = 1.7 eV on Mn and 1 eV on Cr)", "program": "The DFT code for the ground state"}, "notes": ["The remaining notes are on the crystal's structure and ground state.", "In our tests on oxides, the gap in r²SCAN with a U missed measured ones by 0.5 eV on average, and was about as often too wide as too narrow.", "r²SCAN+U can choose the wrong magnetic order, or give one to a crystal that really has none."], "caution": "Some of these results are doubtful; see the notes after them.", "structure": {"cell": {"a": 8.093, "c": 21.355}, "sites": [["Mn", "3a", 0, 0, 0], ["Mn", "3a", 0, 0, 0.2152], ["Mn", "3a", 0, 0, 0.5082], ["Cr", "3a", 0, 0, 0.7213], ["P", "9b", 0.0004, 0.7216, 0.1116], ["P", "9b", 0.002, 0.2859, 0.6091], ["O", "9b", -0.0001, 0.8089, 0.0488], ["O", "9b", 0.0313, 0.1983, 0.9484], ["O", "9b", 0.0857, 0.2179, 0.5573], ["O", "9b", 0.0927, 0.2234, 0.265], ["O", "9b", 0.1474, 0.4818, 0.3381], ["O", "9b", 0.1621, 0.6839, 0.4371], ["O", "9b", 0.1983, 0.7519, 0.1234], ["O", "9b", 0.202, 0.7528, 0.8309]], "relaxed_in": "r²SCAN+U (U = 1.7 eV on Mn and 1 eV on Cr)", "starting_structure": "a calculated one from the Alexandria database"}, "ground_state": {"method": "r²SCAN+U", "program": "dft", "energy_above_hull_meV_per_atom": 69, "magnetic_order": "ferromagnetic", "kind_of_order_is_decided_in_this_method": false}, "notes_on_the_results": {"notes": ["Those differ slightly, which adds to the error of any difference between the runs, and can by itself fail a check.", "The calculation in r²SCAN+U (U = 1.7 eV on Mn and 1 eV on Cr) gave no ordering temperature. The couplings were to be fitted to the energies of collinear orders. 12 runs were made, in cells of up to 68 atoms, of which 7 are left out, for moments that changed their sizes or directions. The k-meshes have 32 to 64 points. That leaves too few to fix the couplings, so there are no values. Spins that turn over or change size with their order don't follow a Heisenberg model.", "The remaining notes are on the crystal's structure and ground state.", "The magnetic order is undecided, since the lowest states are too close to rank with confidence."]}, "run_times": {"this_calculation": ["r²SCAN+U single point, 6 runs (spin-polarised): from 81 s (34 atoms, 4×4×4 k-mesh) to 7.9 min (68 atoms, 32 k-points) on 16 vCPUs (AMD EPYC), summing to 26 min.", "r²SCAN+U single point, 6 runs (spin-polarised): from 21 s (34 atoms, 4×4×4 k-mesh) to 33 s (68 atoms, 32 k-points) on 16 vCPUs, summing to 2.6 min.", "Together these used 7.5 vCPU-hours."]}}